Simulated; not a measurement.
{"material": "amorphous Al₅₀Hf₃₃Y₁₇ oxide", "nominal_atomic_percent": {"Al": 18.76, "Hf": 12.38, "O": 62.48, "Y": 6.38}, "how_its_cells_were_made": "The learned potential PET-MAD-S 1.6 cooled 6 melts of about 97 atoms (starting temperature 4000 to 4300 K) at 87 to 94 K/ps, with its pressure corrected to DFT's, to 45% of their starting temperature, and then to 300 K in a few ps. VASP, in r²SCAN+rVV10 without spin, then relaxed each glass's atoms and volume at 0 K. Springs kept the hot anions from pairing. So fast a quench leaves more disorder than a real glass has, and the composition may really crystallise or unmix.", "cell": "Number 4 of 6. One cell's values scatter about the glass's.", "atoms_in_the_cell": {"Al": 18, "Hf": 12, "O": 60, "Y": 6}, "structure": {"method": "A learned potential's quench, last relaxed in r²SCAN+rVV10 by our DFT code.", "cubic_cell_side_angstrom": 10.498, "positions_angstrom": {"Al": [[2.91, 6.07, 3.55], [4.13, 4.41, 9.68], [1.83, 4.48, 0.73], [2.15, 5.29, 6.52], [1.46, 3.33, 3.33], [3.81, 0.3, 3.29], [2.32, 6.94, 9.25], [7.79, 3.21, 4.11], [9.13, 9.77, 3.24], [7.07, 4.56, 9.5], [10.42, 7.02, 0.95], [4.27, 1.88, 0.41], [0.59, 9.23, 9.17], [2.89, 2.21, 5.6], [8.26, 0.5, 5.77], [8.21, 8.59, 9.28], [1.61, 8.63, 3.49], [4.86, 8.1, 2.43]], "Hf": [[7.35, 7.11, 1.46], [3.18, 9.77, 6.56], [0.05, 2.37, 6.1], [4.51, 3.67, 2.79], [1.13, 0.78, 1.34], [2.01, 1.78, 8.8], [9.04, 4.16, 1.52], [5.19, 7.01, 7.65], [5.71, 2.08, 7.71], [5.31, 4.56, 5.62], [8.26, 5.38, 6.51], [10.32, 8.86, 6.27]], "O": [[3.12, 3.24, 4.12], [4.08, 2.69, 9.04], [0.49, 0.35, 9.9], [3.75, 7.91, 8.78], [0.87, 7.36, 2.43], [3.29, 7.72, 3.1], [0.26, 5.32, 0.47], [10.28, 8.84, 4.12], [9.32, 3.12, 10.38], [1.55, 9.19, 7.73], [6.89, 2.82, 9.22], [1.15, 2.01, 4.5], [7.95, 2.7, 2.4], [6.67, 8.03, 8.63], [2.84, 0.88, 10.49], [8.21, 9.16, 5.98], [4.5, 3.66, 0.76], [6.22, 7.18, 3.15], [4.78, 8.51, 6.26], [9.56, 6.93, 6.07], [7.99, 8.9, 2.24], [10.4, 4.14, 3.14], [9.93, 4.29, 6.55], [8.36, 5.3, 8.56], [5.52, 8.03, 0.8], [2.97, 5.63, 10.26], [1.45, 2.69, 1.65], [6.43, 6.4, 6.12], [4.48, 2.82, 6.31], [9.85, 0.36, 2.06], [1.89, 8.82, 5.27], [6.79, 3.84, 6.74], [8.67, 2.24, 5.24], [7.7, 10.11, 10.07], [1.47, 6.05, 7.97], [7.31, 5.1, 0.69], [2.22, 10.15, 2.65], [2.5, 4.82, 2.35], [4.6, 0.28, 7.91], [10.01, 0.38, 6.26], [7.76, 0.15, 4.04], [7.35, 0.98, 7.26], [3.65, 0.58, 4.99], [5.61, 0.82, 0.28], [1.78, 3.51, 9.72], [8.16, 4.9, 4.5], [1.76, 5.86, 4.87], [9.59, 8.97, 8.31], [6.0, 3.27, 4.06], [0.05, 2.25, 8.17], [8.9, 7.59, 0.06], [4.22, 1.67, 2.28], [3.9, 5.59, 6.74], [4.51, 5.41, 3.89], [9.05, 6.24, 2.16], [5.49, 5.29, 8.99], [5.2, 9.72, 3.06], [2.21, 1.13, 6.92], [1.1, 7.88, 10.2], [1.91, 3.54, 6.58]], "Y": [[6.51, 8.54, 4.87], [10.13, 6.14, 4.06], [5.31, 9.54, 9.62], [7.1, 0.49, 1.82], [10.44, 4.44, 8.77], [8.68, 1.38, 9.11]]}}, "density": {"method": "The volume that VASP's r²SCAN+rVV10 gave after the learned potential's quench.", "known_error": "It was 4% from the measured density (root mean square) in 45 oxide glasses and dense films.", "g_per_cm3": 5.92}, "thermal_conductivity": {"method": "Calculated by the harmonic theory of Allen and Feldman, in r²SCAN+rVV10 without spin, by our plane-wave PAW DFT code. That relaxed the cell's atoms again at its volume, to 0.003 eV/Å, and found its force constants by perturbation theory, at 500 eV and Γ. They were interpolated to 4×4×4 wavevectors, with the long-ranged forces of the Born charges. A mode's diffusivity sums its couplings to the others by the heat flux, and we gave that sum's delta function a Gaussian's standard deviation of 1.3 meV, which is four spacings of the lower half of the modes. The modes have Bose–Einstein statistics, and the structure is frozen at every temperature. Anharmonicity, the long free paths of sound waves, any electrons' heat and a film's interfaces are left out.", "known_error": "It usually reads low, and it failed its check on films. For about 55 bulk oxide glasses at room temperature, it gave a median 0.8 of the measured value, and 0.65 to 1.1 for eight in ten. About a quarter of those were measured as diffusivities, which we multiplied by our own heat capacities. For 19 oxide and nitride films the median was 0.8 too, but that range was 0.5 to 1.6, and it predicted the changes between one laboratory's films no better than assuming none. In–Zn and In–Ga–Zn oxides read 0.45 to 0.75, and no oxide of Hf or Zr could be checked. Other temperatures are nearly unchecked, and the cold values can be much lower still, as Si₃N₄'s was at 100 K.", "at_300_k_w_per_m_k": 0.91, "along_x_y_and_z_at_300_k_w_per_m_k": [0.91, 0.909, 0.91], "by_temperature_w_per_m_k": {"100 K": 0.394, "150 K": 0.581, "200 K": 0.725, "250 K": 0.832, "300 K": 0.91, "400 K": 1.01, "500 K": 1.07, "600 K": 1.1}}, "dielectric_response": {"method": "Perturbation theory in r²SCAN+rVV10 by our DFT code, on a shifted 2×2×2 mesh, with the ions' part from the harmonic modes at Γ. One soft mode can dominate that part in a cell.", "known_error": "These weren't themselves checked against measurements. In 356 oxide cells both constants were a median 2% above those of a method in VASP, whose static constant erred by about 25% against measured oxides. That one was 1.6 to 1.8 times too high for five of nine films with much La or Zr, and only 0.4 to 0.6 of the four highest measured constants, those of Nb₂O₅, SrTa₂O₆, LaLuO₃ and a bismuth borate.", "electronic_dielectric_constant": 3.54, "static_dielectric_constant": 14.3, "mean_born_charges_e": {"Al": 2.87, "Hf": 4.73, "O": -2.18, "Y": 3.72}}, "run_times": ["r²SCAN+rVV10 relaxation, perturbation theory with a field and Allen–Feldman sums in our DFT code (96 atoms): 473 s on 16 vCPUs (AMD EPYC)."]}